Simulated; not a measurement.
{"formula": "Rb2Mg3SnAs4", "space_group": "Cm", "property": "electric field gradients and quadrupole couplings", "method": {"name": "r²SCAN+rVV10", "program": "dft", "known_error": "In our tests on 74 crystals, 83 quadrupole couplings of various elements lay typically 10% from the measured ones, and within 25% four times in five, though small ones can be far off."}, "notes": ["The gradients are for atoms at rest. Vzz is the tensor's principal value of largest size. A coupling is the size of eQVzz/h, for the isotope's tabulated quadrupole moment Q (Stone, IAEA, INDC(NDS)-0833, 2021). A site's number counts its element's sites in the structure's order.", "Spin–orbit coupling is left out, which can move the gradients at and beside Sn. In our tests it moved some heavy elements' by next to nothing, and Bi's in Bi₂Se₃ by over half."], "caution": "Some of these results are doubtful; see the notes after them.", "structure": {"cell": {"a": 18.457, "b": 4.397, "c": 7.634, "beta": 114.41}, "sites": [["Rb", "2a", 0, 0, 0], ["Rb", "2a", 0.4961, 0, 0.4916], ["Mg", "2a", 0.1791, 0, 0.5224], ["Mg", "2a", 0.293, 0, 0.9707], ["Mg", "2a", 0.6771, 0, 0.9968], ["Sn", "2a", 0.8017, 0, 0.4521], ["As", "2a", 0.1357, 0, 0.8017], ["As", "2a", 0.3503, 0, 0.6848], ["As", "2a", 0.6459, 0, 0.3092], ["As", "2a", 0.8503, 0, 0.1758]], "relaxed_in": "r²SCAN+rVV10", "starting_structure": "a calculated one, made by putting other elements into a structure from the Materials Project or the Crystallography Open Database and relaxing it with the learned potential PET-OMat"}, "values": {"sites": {"Rb1": {"Vzz_1e21_V_per_m2": -4.25, "asymmetry": 0.46, "isotope": "87Rb", "quadrupole_coupling_size_MHz": 13.7, "highest_NQR_line_MHz": 7.09}, "Rb2": {"Vzz_1e21_V_per_m2": -4.5, "asymmetry": 0.63, "isotope": "87Rb", "quadrupole_coupling_size_MHz": 14.5, "highest_NQR_line_MHz": 7.73}, "Mg1": {"Vzz_1e21_V_per_m2": 1.59, "asymmetry": 0.74, "isotope": "25Mg", "quadrupole_coupling_size_MHz": 7.63, "highest_NQR_line_MHz": 2.11}, "Mg2": {"Vzz_1e21_V_per_m2": 1.12, "asymmetry": 0.53, "isotope": "25Mg", "quadrupole_coupling_size_MHz": 5.39, "highest_NQR_line_MHz": 1.54}, "Mg3": {"Vzz_1e21_V_per_m2": 1.58, "asymmetry": 0.87, "isotope": "25Mg", "quadrupole_coupling_size_MHz": 7.61, "highest_NQR_line_MHz": 2.06}, "Sn": {"Vzz_1e21_V_per_m2": -8.02, "asymmetry": 0.94}, "As1": {"Vzz_1e21_V_per_m2": 2.71, "asymmetry": 0.28, "Vzz_axis": "towards a neighbouring Mg", "isotope": "75As", "quadrupole_coupling_size_MHz": 20.4, "highest_NQR_line_MHz": 10.3}, "As2": {"Vzz_1e21_V_per_m2": -21.3, "asymmetry": 0.78, "Vzz_axis": "along a", "isotope": "75As", "quadrupole_coupling_size_MHz": 160, "highest_NQR_line_MHz": 87.7}, "As3": {"Vzz_1e21_V_per_m2": 21.5, "asymmetry": 0.04, "Vzz_axis": "towards a neighbouring Sn", "isotope": "75As", "quadrupole_coupling_size_MHz": 162, "highest_NQR_line_MHz": 80.8}, "As4": {"Vzz_1e21_V_per_m2": 22.6, "asymmetry": 0.09, "Vzz_axis": "towards a neighbouring Sn", "isotope": "75As", "quadrupole_coupling_size_MHz": 170, "highest_NQR_line_MHz": 85.2}}}, "ground_state": {"method": "r²SCAN+rVV10", "program": "dft", "energy_above_hull_meV_per_atom": 0, "magnetic_order": "none"}, "notes_on_the_results": {"notes": ["By Löwdin's projections, As2's p orbital along the axis of Vzz holds 1.70 electrons, and the two across it 1.24 each on average; As3's p orbital along the axis of Vzz holds 1.21 electrons, and the two across it 1.68 each on average; As4's p orbital along the axis of Vzz holds 1.18 electrons, and the two across it 1.67 each on average. These counts move charge from anions to cations, so they compare only between sites with like neighbours, and to about 0.03 electron. In our tests such counts followed large changes of a gradient, but not always those of about 10%.", "At Rb1, Rb2, Mg1, Mg2, Mg3 and Sn, a coarser mesh of k-points may change the gradient by up to a quarter, or by 0.04 × 10²¹ V/m² where it is small.", "Where the asymmetry is near 1, Vzz's sign and axis say little.", "The remaining notes are on the crystal's structure and ground state.", "The ground state's bands, in r²SCAN+rVV10, touch or overlap only slightly, and that functional can close a real gap."]}, "run_times": {"this_property": ["r²SCAN+rVV10 single point with electric field gradients, 2 runs (10 atoms): 29 s (800 k-points) and 79 s (1,536 k-points) on 16 vCPUs.", "r²SCAN+rVV10 single point (10 atoms, 405 k-points): 30 s on 16 vCPUs (AMD EPYC).", "Together these used 37 vCPU-minutes."]}}